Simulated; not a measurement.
{"formula": "SnS", "space_group": "Cmc2_1", "property": "Mössbauer parameters", "of": {"nucleus": "119Sn"}, "method": {"name": "r²SCAN+rVV10", "program": "dft", "known_error": "In our tests its isomer shifts missed 27 measured ones by 0.12 mm/s on average, and its splittings were typically a quarter off, and too large for tin(II)."}, "notes": ["The parameters are for atoms at rest. Velocities are for the γ ray of 23.87 keV. The splitting has the sign of eQVzz, for the excited level's tabulated quadrupole moment Q of −132 mb (Stone, IAEA, INDC(NDS)-0833, 2021).", "The isomer shift is against CaSnO₃ or SnO₂, from the density at the nucleus by a straight line that is fitted to the measured shifts of 27 sites. How well it ranks similar crystals hasn't been tested.", "Spin–orbit coupling is left out, which can move the gradients at and beside Sn. In our tests it moved some heavy elements' by next to nothing, and Bi's in Bi₂Se₃ by over half.", "The remaining notes are on the crystal's structure and ground state.", "A real form can lie above another if it is made at high pressure or temperature. DFT can also misrank two forms, as r²SCAN puts rutile above anatase, and hcp Co above bcc."], "caution": "The crystal's structure or ground state is in some doubt; see the notes after the results.", "structure": {"cell": {"a": 3.977, "b": 11.472, "c": 4.328}, "sites": [["Sn", "4a", 0, 0.1212, 0], ["S", "4a", 0, 0.3451, 0.103]], "relaxed_in": "r²SCAN+rVV10", "starting_structure": "a calculated one from the Alexandria database"}, "values": {"sites": {"Sn": {"isomer_shift_mm_per_s": 3.26, "quadrupole_splitting_mm_per_s": 1.23, "Vzz_1e21_V_per_m2": -14.9, "asymmetry": 0.06, "Vzz_axis": "at 37° to its shortest bond (to S)"}}}, "ground_state": {"method": "r²SCAN+rVV10", "program": "dft", "energy_above_hull_meV_per_atom": 7, "magnetic_order": "none"}, "notes_on_the_results": {"notes": ["By Löwdin's projections, Sn's valence shell holds 1.76 s and 1.79 p electrons, of which the p orbital along the axis of Vzz holds 0.71 electrons, and the two across it 0.54 each on average. These counts move charge from anions to cations, so they compare only between sites with like neighbours, and to about 0.03 electron. In our tests an imbalance of under 0.2 electron followed the gradient poorly. In a few test crystals an s electron was worth about +3.6 mm/s of shift, and a p electron −0.4.", "The remaining notes are on the crystal's structure and ground state.", "The crystal lies 7 meV per atom above another structure of this formula, a measured one (COD 8104281) in space group Pnma.", "At its size, the gap in r²SCAN+rVV10 is typically 20 to 40% too narrow, by our tests, and can be under half the real one."]}, "run_times": {"this_property": ["r²SCAN+rVV10 single point with electric field gradients (4 atoms, 420 k-points): 11 s on 4 vCPUs (AMD EPYC).", "r²SCAN+rVV10 single point (4 atoms, 420 k-points): 13 s on 4 vCPUs (AMD EPYC).", "Together these used 96 vCPU-seconds."]}}